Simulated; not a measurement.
{"series": "Core levels of compounds of Mo, as free molecules", "what_changes": "the ligands", "about": "These values are gathered from the members' own records, and the series may have further members that aren't given here. A pair of members is compared in the methods that have both. The methods disagree on it if two put it in opposite orders, each by more than any stated margin, and it's otherwise too close to tell if one is within that margin. Signs are counted likewise. A percentage is null where the mean size is within the margin. Agreement between methods doesn't show that they're right.", "quantities": [{"quantity": "Mo 3d5/2 binding energy from the vacuum level, in eV", "methods_and_checks": ["Plane-wave PAW DFT in VASP 6.6.1, as the difference of total energies with and without a core hole, corrected on a surface for the hole's periodic images. Each functional takes the same structure, which r²SCAN+rVV10 in our DFT code relaxed, mostly from a learned potential's proposal. Each element's binding energies are tied to one measured line, so the functionals' agreement on their size shows little, and it's their changes between members that test them. The runs have a frozen core, and on our test molecules r²SCAN's 2p shifts of Al, Si, P and S were on average 6 to 7% larger than all-electron PySCF's, by up to 0.6 eV, and some metals' were off by as large a share or more. A small shift whose initial- and final-state parts nearly cancel can be off by a larger one. A member with unlike atoms of an element gives the sort that its note names. Unless the quantity names an element, that atom can be of another element from one member to the next, as the one that binds comes first. Outside metals each face has its own zero, its vacuum level, so a change of binding energy between faces includes that of their potentials, and spectra wouldn't show it as it stands. Members can differ in their site and coverage, and their own records have the known errors."], "members": [{"member": "MoO2Cl2", "note": "3d5/2 of Mo bonded to 2 O and 2 Cl; its own record has a doubt; its sort is unchecked against measurements", "r²SCAN": 239.61, "HSE06": 240.27, "RPBE": 239.15, "PBEsol": 239.14}, {"member": "MoOCl4", "note": "3d5/2 of Mo bonded to O and 4 Cl; its own record has a doubt; its sort is unchecked against measurements", "r²SCAN": 240.08, "HSE06": 240.79, "RPBE": 239.56, "PBEsol": 239.53}, {"member": "MoF6", "note": "3d5/2 of Mo bonded to 6 F; its own record has a doubt; its sort is unchecked against measurements", "r²SCAN": 243.67, "HSE06": 244.83, "RPBE": 242.92, "PBEsol": 242.91}, {"member": "Mo(CO)6", "note": "3d5/2 of Mo bonded to 6 C; its sort is unchecked against measurements", "r²SCAN": 234.85, "HSE06": 234.85, "RPBE": 234.71, "PBEsol": 234.79}, {"member": "Mo(C6H6)2", "note": "3d5/2 of Mo bonded to 12 C; its sort is unchecked against measurements", "r²SCAN": 232.42, "HSE06": 232.52, "RPBE": 232.45, "PBEsol": 232.56}, {"member": "Mo(NMe2)4", "note": "3d5/2 of Mo bonded to 4 N; its sort is unchecked against measurements", "r²SCAN": 233.5, "HSE06": 234.02, "RPBE": 233.32, "PBEsol": 233.27}, {"member": "Mo(NtBu)2(NMe2)2", "note": "3d5/2 of Mo bonded to 4 N; its sort is unchecked against measurements", "r²SCAN": 235.18, "HSE06": 235.75, "RPBE": 234.87, "PBEsol": 234.84}], "agreement": {"margin": 0.1, "all methods": {"on_each_member's_sign": {"agree": 7, "disagree": 0}, "on_each_pair's_order": {"agree": 20, "disagree": 0, "too_close_to_tell": 1}}, "HSE06 against r²SCAN": {"on_each_member's_sign": {"agree": 7, "disagree": 0}, "on_each_pair's_order": {"agree": 21, "disagree": 0}, "mean_difference": 0.531, "mean_absolute_difference_as_percent_of_the_mean_size": 0.2, "mean_absolute_difference_in_changes_between_members_as_percent_of_their_mean_size": 9.4}, "RPBE against r²SCAN": {"on_each_member's_sign": {"agree": 7, "disagree": 0}, "on_each_pair's_order": {"agree": 21, "disagree": 0}, "mean_difference": -0.333, "mean_absolute_difference_as_percent_of_the_mean_size": 0.1, "mean_absolute_difference_in_changes_between_members_as_percent_of_their_mean_size": 6.5}, "PBEsol against r²SCAN": {"on_each_member's_sign": {"agree": 7, "disagree": 0}, "on_each_pair's_order": {"agree": 20, "disagree": 0, "too_close_to_tell": 1}, "mean_difference": -0.324, "mean_absolute_difference_as_percent_of_the_mean_size": 0.2, "mean_absolute_difference_in_changes_between_members_as_percent_of_their_mean_size": 7.6}}}, {"quantity": "O 1s binding energy from the vacuum level, in eV", "methods_and_checks": ["Plane-wave PAW DFT in VASP 6.6.1, as the difference of total energies with and without a core hole, corrected on a surface for the hole's periodic images. Each functional takes the same structure, which r²SCAN+rVV10 in our DFT code relaxed, mostly from a learned potential's proposal. Each element's binding energies are tied to one measured line, so the functionals' agreement on their size shows little, and it's their changes between members that test them. The runs have a frozen core, and on our test molecules r²SCAN's 2p shifts of Al, Si, P and S were on average 6 to 7% larger than all-electron PySCF's, by up to 0.6 eV, and some metals' were off by as large a share or more. A small shift whose initial- and final-state parts nearly cancel can be off by a larger one. A member with unlike atoms of an element gives the sort that its note names. Unless the quantity names an element, that atom can be of another element from one member to the next, as the one that binds comes first. Outside metals each face has its own zero, its vacuum level, so a change of binding energy between faces includes that of their potentials, and spectra wouldn't show it as it stands. Members can differ in their site and coverage, and their own records have the known errors."], "members": [{"member": "MoO2Cl2", "note": "1s of O bonded to Mo; its sort is unchecked against measurements", "r²SCAN": 538.39, "HSE06": 538.44, "RPBE": 538.25, "PBEsol": 538.47}, {"member": "MoOCl4", "note": "1s of O bonded to Mo; its sort is unchecked against measurements", "r²SCAN": 539.12, "HSE06": 539.22, "RPBE": 538.92, "PBEsol": 539.12}, {"member": "Mo(CO)6", "note": "1s of O bonded to C; its sort is unchecked against measurements", "r²SCAN": 539.79, "HSE06": 539.79, "RPBE": 539.57, "PBEsol": 539.79}], "agreement": {"margin": 0.1, "all methods": {"on_each_member's_sign": {"agree": 3, "disagree": 0}, "on_each_pair's_order": {"agree": 3, "disagree": 0}}, "HSE06 against r²SCAN": {"on_each_member's_sign": {"agree": 3, "disagree": 0}, "on_each_pair's_order": {"agree": 3, "disagree": 0}, "mean_difference": 0.05, "mean_absolute_difference_as_percent_of_the_mean_size": 0.0, "mean_absolute_difference_in_changes_between_members_as_percent_of_their_mean_size": 7.1}, "RPBE against r²SCAN": {"on_each_member's_sign": {"agree": 3, "disagree": 0}, "on_each_pair's_order": {"agree": 3, "disagree": 0}, "mean_difference": -0.187, "mean_absolute_difference_as_percent_of_the_mean_size": 0.0, "mean_absolute_difference_in_changes_between_members_as_percent_of_their_mean_size": 5.7}, "PBEsol against r²SCAN": {"on_each_member's_sign": {"agree": 3, "disagree": 0}, "on_each_pair's_order": {"agree": 3, "disagree": 0}, "mean_difference": 0.0267, "mean_absolute_difference_as_percent_of_the_mean_size": 0.0, "mean_absolute_difference_in_changes_between_members_as_percent_of_their_mean_size": 5.7}}}, {"quantity": "Cl 2p3/2 binding energy from the vacuum level, in eV", "methods_and_checks": ["Plane-wave PAW DFT in VASP 6.6.1, as the difference of total energies with and without a core hole, corrected on a surface for the hole's periodic images. Each functional takes the same structure, which r²SCAN+rVV10 in our DFT code relaxed, mostly from a learned potential's proposal. Each element's binding energies are tied to one measured line, so the functionals' agreement on their size shows little, and it's their changes between members that test them. The runs have a frozen core, and on our test molecules r²SCAN's 2p shifts of Al, Si, P and S were on average 6 to 7% larger than all-electron PySCF's, by up to 0.6 eV, and some metals' were off by as large a share or more. A small shift whose initial- and final-state parts nearly cancel can be off by a larger one. A member with unlike atoms of an element gives the sort that its note names. Unless the quantity names an element, that atom can be of another element from one member to the next, as the one that binds comes first. Outside metals each face has its own zero, its vacuum level, so a change of binding energy between faces includes that of their potentials, and spectra wouldn't show it as it stands. Members can differ in their site and coverage, and their own records have the known errors."], "members": [{"member": "MoO2Cl2", "note": "2p3/2 of Cl bonded to Mo; its sort is unchecked against measurements", "r²SCAN": 206.54, "HSE06": 206.59, "RPBE": 206.42, "PBEsol": 206.57}, {"member": "MoOCl4", "note": "2p3/2 of Cl bonded to Mo; its sort is unchecked against measurements", "r²SCAN": 205.79, "HSE06": 205.84, "RPBE": 205.68, "PBEsol": 205.81}], "agreement": {"margin": 0.1, "all methods": {"on_each_member's_sign": {"agree": 2, "disagree": 0}, "on_each_pair's_order": {"agree": 1, "disagree": 0}}, "HSE06 against r²SCAN": {"on_each_member's_sign": {"agree": 2, "disagree": 0}, "on_each_pair's_order": {"agree": 1, "disagree": 0}, "mean_difference": 0.05, "mean_absolute_difference_as_percent_of_the_mean_size": 0.0, "mean_absolute_difference_in_changes_between_members_as_percent_of_their_mean_size": 0.0}, "RPBE against r²SCAN": {"on_each_member's_sign": {"agree": 2, "disagree": 0}, "on_each_pair's_order": {"agree": 1, "disagree": 0}, "mean_difference": -0.115, "mean_absolute_difference_as_percent_of_the_mean_size": 0.1, "mean_absolute_difference_in_changes_between_members_as_percent_of_their_mean_size": 1.3}, "PBEsol against r²SCAN": {"on_each_member's_sign": {"agree": 2, "disagree": 0}, "on_each_pair's_order": {"agree": 1, "disagree": 0}, "mean_difference": 0.025, "mean_absolute_difference_as_percent_of_the_mean_size": 0.0, "mean_absolute_difference_in_changes_between_members_as_percent_of_their_mean_size": 1.3}}}, {"quantity": "C 1s binding energy from the vacuum level, in eV", "methods_and_checks": ["Plane-wave PAW DFT in VASP 6.6.1, as the difference of total energies with and without a core hole, corrected on a surface for the hole's periodic images. Each functional takes the same structure, which r²SCAN+rVV10 in our DFT code relaxed, mostly from a learned potential's proposal. Each element's binding energies are tied to one measured line, so the functionals' agreement on their size shows little, and it's their changes between members that test them. The runs have a frozen core, and on our test molecules r²SCAN's 2p shifts of Al, Si, P and S were on average 6 to 7% larger than all-electron PySCF's, by up to 0.6 eV, and some metals' were off by as large a share or more. A small shift whose initial- and final-state parts nearly cancel can be off by a larger one. A member with unlike atoms of an element gives the sort that its note names. Unless the quantity names an element, that atom can be of another element from one member to the next, as the one that binds comes first. Outside metals each face has its own zero, its vacuum level, so a change of binding energy between faces includes that of their potentials, and spectra wouldn't show it as it stands. Members can differ in their site and coverage, and their own records have the known errors."], "members": [{"member": "Mo(CO)6", "note": "1s of C bonded to O and Mo; its sort is unchecked against measurements", "r²SCAN": 293.4, "HSE06": 293.77, "RPBE": 293.06, "PBEsol": 293.4}, {"member": "Mo(C6H6)2", "note": "1s of C bonded to H, 2 C and Mo; its sort is unchecked against measurements", "r²SCAN": 289.95, "HSE06": 290.0, "RPBE": 289.88, "PBEsol": 290.08}, {"member": "Mo(NMe2)4", "note": "1s of C bonded to 3 H and N; its sort is unchecked against measurements", "r²SCAN": 290.57, "HSE06": 290.63, "RPBE": 290.49, "PBEsol": 290.54}, {"member": "Mo(NtBu)2(NMe2)2", "note": "1s of C bonded to 3 H and C; its sort is unchecked against measurements", "r²SCAN": 289.88, "HSE06": 289.92, "RPBE": 289.84, "PBEsol": 289.91}], "agreement": {"margin": 0.1, "all methods": {"on_each_member's_sign": {"agree": 4, "disagree": 0}, "on_each_pair's_order": {"agree": 5, "disagree": 0, "too_close_to_tell": 1}}, "HSE06 against r²SCAN": {"on_each_member's_sign": {"agree": 4, "disagree": 0}, "on_each_pair's_order": {"agree": 5, "disagree": 0, "too_close_to_tell": 1}, "mean_difference": 0.13, "mean_absolute_difference_as_percent_of_the_mean_size": 0.0, "mean_absolute_difference_in_changes_between_members_as_percent_of_their_mean_size": 8.9}, "RPBE against r²SCAN": {"on_each_member's_sign": {"agree": 4, "disagree": 0}, "on_each_pair's_order": {"agree": 5, "disagree": 0, "too_close_to_tell": 1}, "mean_difference": -0.132, "mean_absolute_difference_as_percent_of_the_mean_size": 0.0, "mean_absolute_difference_in_changes_between_members_as_percent_of_their_mean_size": 8.1}, "PBEsol against r²SCAN": {"on_each_member's_sign": {"agree": 4, "disagree": 0}, "on_each_pair's_order": {"agree": 5, "disagree": 0, "too_close_to_tell": 1}, "mean_difference": 0.0325, "mean_absolute_difference_as_percent_of_the_mean_size": 0.0, "mean_absolute_difference_in_changes_between_members_as_percent_of_their_mean_size": 4.6}}}, {"quantity": "N 1s binding energy from the vacuum level, in eV", "methods_and_checks": ["Plane-wave PAW DFT in VASP 6.6.1, as the difference of total energies with and without a core hole, corrected on a surface for the hole's periodic images. Each functional takes the same structure, which r²SCAN+rVV10 in our DFT code relaxed, mostly from a learned potential's proposal. Each element's binding energies are tied to one measured line, so the functionals' agreement on their size shows little, and it's their changes between members that test them. The runs have a frozen core, and on our test molecules r²SCAN's 2p shifts of Al, Si, P and S were on average 6 to 7% larger than all-electron PySCF's, by up to 0.6 eV, and some metals' were off by as large a share or more. A small shift whose initial- and final-state parts nearly cancel can be off by a larger one. A member with unlike atoms of an element gives the sort that its note names. Unless the quantity names an element, that atom can be of another element from one member to the next, as the one that binds comes first. Outside metals each face has its own zero, its vacuum level, so a change of binding energy between faces includes that of their potentials, and spectra wouldn't show it as it stands. Members can differ in their site and coverage, and their own records have the known errors."], "members": [{"member": "Mo(NMe2)4", "note": "1s of N bonded to 2 C and Mo; its sort is unchecked against measurements", "r²SCAN": 403.07, "HSE06": 403.14, "RPBE": 403.03, "PBEsol": 403.26}, {"member": "Mo(NtBu)2(NMe2)2", "note": "1s of N bonded to C and Mo; its sort is unchecked against measurements", "r²SCAN": 402.07, "HSE06": 402.2, "RPBE": 401.99, "PBEsol": 402.28}], "agreement": {"margin": 0.1, "all methods": {"on_each_member's_sign": {"agree": 2, "disagree": 0}, "on_each_pair's_order": {"agree": 1, "disagree": 0}}, "HSE06 against r²SCAN": {"on_each_member's_sign": {"agree": 2, "disagree": 0}, "on_each_pair's_order": {"agree": 1, "disagree": 0}, "mean_difference": 0.1, "mean_absolute_difference_as_percent_of_the_mean_size": 0.0, "mean_absolute_difference_in_changes_between_members_as_percent_of_their_mean_size": 6.0}, "RPBE against r²SCAN": {"on_each_member's_sign": {"agree": 2, "disagree": 0}, "on_each_pair's_order": {"agree": 1, "disagree": 0}, "mean_difference": -0.06, "mean_absolute_difference_as_percent_of_the_mean_size": 0.0, "mean_absolute_difference_in_changes_between_members_as_percent_of_their_mean_size": 4.0}, "PBEsol against r²SCAN": {"on_each_member's_sign": {"agree": 2, "disagree": 0}, "on_each_pair's_order": {"agree": 1, "disagree": 0}, "mean_difference": 0.2, "mean_absolute_difference_as_percent_of_the_mean_size": 0.0, "mean_absolute_difference_in_changes_between_members_as_percent_of_their_mean_size": 2.0}}}]}